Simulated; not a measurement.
{"formula": "Cs6Po2Se", "space_group": "Immm", "property": "effective masses", "method": {"name": "r²SCAN+rVV10 without spin–orbit coupling or phonons, as the bare bands' conductivity masses, averaged over each edge's carriers at 300 K", "program": "The DFT code and BoltzTraP2 26.3.1"}, "notes": ["A carrier's mass is the harmonic mean over directions.", "The distance to the next band is the least at one k-point, among the states within 0.1 eV of the edge.", "Spin–orbit coupling on its heavy atoms can change the masses markedly.", "Coordinates of k are in the reciprocal axes of the conventional cell.", "The remaining notes are on the crystal's structure and ground state.", "Nearly all the compounds of Po from which the hull is built are copies of like elements' compounds, so a missing competing phase is likelier than usual.", "Without spin–orbit coupling, the gap in r²SCAN+rVV10 of a compound of Pb, Bi or Po can be far wider than the real one, as it is in PbTe and Bi₂Te₃.", "With spin–orbit coupling a gap in r²SCAN+rVV10 is usually too narrow, so it needn't be nearer the real one than the gap without."], "caution": "Some of these results are doubtful; see the notes after them.", "values": {"electron_mass_mₑ": 0.32, "electron_masses_by_direction_mₑ": {"along b": 0.31, "along a": 0.31, "along c": 0.32}, "electron_density_of_states_mass_mₑ": 0.31, "effective_density_of_conduction_states_at_300_K_per_cm3": 4.3e+18, "conduction_bottom_at": "Γ", "distance_to_the_next_conduction_band_eV": 0.73, "hole_mass_mₑ": 4.1, "hole_masses_by_direction_mₑ": {"along b": 2.8, "along a": 4.8, "along c": 5.9}, "hole_density_of_states_mass_mₑ": 8.0, "effective_density_of_valence_states_at_300_K_per_cm3": 5.7e+20, "valence_top_at": "zone-boundary point k = (0, 0, 1)", "distance_to_the_next_valence_band_eV": 0.0}, "structure": {"cell": {"a": 6.201, "b": 8.855, "c": 18.624}, "sites": [["Cs", "4g", 0, 0.2704, 0], ["Cs", "8l", 0, 0.2387, 0.3408], ["Po", "4i", 0, 0, 0.1643], ["Se", "2c", 0.5, 0.5, 0]], "relaxed_in": "r²SCAN+rVV10", "starting_structure": "a guess, made by putting other elements into another crystal's structure, with its cell estimated from like compounds, by learned potentials and a fit to DFT's volumes"}, "ground_state": {"method": "r²SCAN+rVV10", "program": "dft", "energy_above_hull_meV_per_atom": 30, "magnetic_order": "none"}, "notes_on_the_results": {"on_the_method": {"known_error": "We have no test on bands as narrow as its holes', whose masses depend strongly on the functional, and whose real carriers often hop as small polarons."}}, "run_times": {"this_property": ["r²SCAN+rVV10 single point with band energies (9 atoms, 24 k-points, bands at 26 k-points): 78 s on 4 vCPUs (Intel Xeon).", "r²SCAN+rVV10 single point with band energies, 5 runs (9 atoms, 24 k-points): from 23 s (bands at 41 k-points) to 92 s (bands at 320 k-points) on 16 vCPUs (Intel Xeon), summing to 5.5 min.", "BoltzTraP2, band interpolation and Boltzmann transport (9 atoms, 10 bands, 455 irreducible k-points): 10 s on 4 vCPUs (AMD EPYC).", "Together these used 94 vCPU-minutes."]}}